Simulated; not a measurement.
{"formula": "LiFePt6", "space_group": "Fm-3m", "property": "electric field gradients and quadrupole couplings", "method": {"name": "r²SCAN", "program": "dft", "known_error": "These runs use the DFT code's usual PAW data, as the ground state did."}, "notes": ["The gradients are for atoms at rest. Vzz is the tensor's principal value of largest size.", "Spin–orbit coupling is left out, which can move the gradients at and beside Pt. In our tests it moved some heavy elements' by next to nothing, and Bi's in Bi₂Se₃ by over half.", "We haven't compared a gradient at Pt with measurement, so the known error doesn't cover it.", "The gradients are those of the magnetic state, whose order, uneven filling of the orbitals or slight distortion can give a site a gradient or an asymmetry that the structure's symmetry forbids. Where it makes a site's atoms differ, the largest is given.", "The remaining notes are on the crystal's structure and ground state.", "r²SCAN can give a metal moments that are too large, or that the real one lacks, and can choose the wrong order."], "values": {"sites": {"Li": {"Vzz_1e21_V_per_m2": 0.0}, "Fe": {"Vzz_1e21_V_per_m2": 0.0}, "Pt": {"Vzz_1e21_V_per_m2": -7.83, "asymmetry": 0.7, "Vzz_axis": "along ⟨100⟩"}}}, "structure": {"cell": {"a": 7.732}, "sites": [["Li", "4a", 0, 0, 0], ["Fe", "4b", 0.5, 0.5, 0.5], ["Pt", "24d", 0, 0.25, 0.25]], "relaxed_in": "r²SCAN", "starting_structure": "a calculated one, made by putting other elements into a structure from the Materials Project or the Crystallography Open Database and relaxing it with the learned potential PET-OMat"}, "ground_state": {"method": "r²SCAN", "program": "dft", "energy_above_hull_meV_per_atom": 0, "magnetic_order": "ferromagnetic"}, "notes_on_the_results": {"notes": ["By Löwdin's projections in the DFT code, Pt's d orbitals hold 9.00 electrons, and dxy + dx²−y² − (dxz + dyz)/2 − dz² is +0.11, with z along the axis of Vzz. These counts move charge from anions to cations, so they compare only between sites with like neighbours, and to about 0.03 electron. A positive imbalance makes Vzz more positive, but uneven p orbitals, which aren't counted, often outweigh it.", "The gradient at Pt is what is left of large parts that cancel."]}, "run_times": {"this_property": ["r²SCAN single point with electric field gradients, 3 runs (8 atoms, 15×15×15 k-mesh, spin-polarised): 2.1 to 2.9 min each on 4 vCPUs (Intel Xeon), summing to 7.1 min.", "r²SCAN search for the lowest filling of the orbitals with electric field gradients (8 atoms, 15×15×15 k-mesh, spin-polarised): 3.2 min on 4 vCPUs (Intel Xeon).", "r²SCAN single point with electric field gradients on a coarser k-mesh as a check, 3 runs (8 atoms, 12×12×12 k-mesh, spin-polarised): 39 to 91 s each on 4 vCPUs (Intel Xeon), summing to 2.9 min.", "r²SCAN search for the lowest filling of the orbitals with electric field gradients on a coarser k-mesh as a check (8 atoms, 12×12×12 k-mesh, spin-polarised): 84 s on 4 vCPUs (Intel Xeon).", "r²SCAN single point (8 atoms, 9×9×9 k-mesh, spin-polarised): 49 s on 4 vCPUs (Intel Xeon).", "Together these used 62 vCPU-minutes."]}}